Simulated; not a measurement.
{"formula": "V2Fe5", "space_group": "I4/mmm", "property": "Bader charges", "method": {"name": "r²SCAN, with Bader's analysis of the density", "program": "our DFT code", "known_error": "In our tests on over 100 crystals, our DFT code's and VASP's mean charges of an element differed by 0.01 e in the median, and by about 0.3 e at most, in perchlorates, where our DFT code's match a calculation with all the electrons."}, "notes": ["Sites are numbered by element in the order of the structure's list, and are given only where an element's atoms differ by 0.05 e or more.", "A Bader charge is not an oxidation state: in a salt it's usually smaller, and in an alloy it also counts how the atoms share the space.", "Our own script averages the atoms' charges, and gives any maximum of the density on a bond between two like atoms of a non-metal or metalloid to those atoms.", "Electrons between the atoms, as in an electride, count as an atom's unless the density has a maximum there.", "The remaining notes are on the crystal's structure and ground state.", "r²SCAN puts the magnetic metals Cr, Fe and Co too low in energy beside many of their compounds, so one that has been made can seem unstable, most of all where that element is among its competing phases.", "r²SCAN can give a metal moments that are too large, or that the real one lacks, and can choose the wrong order."], "values": {"mean_charges_e": {"V": 0.47, "Fe": -0.19}, "charges_of_unlike_sites_e": {"Fe1": -0.02, "Fe2": -0.46, "Fe3": 0.0}, "mean_basin_volumes_Å3": {"V": 11.4, "Fe": 12.4}}, "structure": {"cell": {"a": 2.918, "c": 19.906}, "sites": [["V", "4e", 0, 0, 0.2892], ["Fe", "2a", 0, 0, 0], ["Fe", "4e", 0, 0, 0.1416], ["Fe", "4e", 0, 0, 0.4306]], "relaxed_in": "r²SCAN", "starting_structure": "a calculated one from the Alexandria database"}, "ground_state": {"method": "r²SCAN", "program": "our DFT code", "energy_above_hull_meV_per_atom": 51, "magnetic_order": "antiferromagnetic"}, "run_times": {"this_property": ["Our DFT code, r²SCAN single point with Bader charges (14 atoms, 576 k-points, spin-polarised): 35 s on 16 vCPUs (AMD EPYC)."]}}